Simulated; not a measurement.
{"formula": "RbKGeI4", "space_group": "I4mm", "property": "band gap", "method": {"name": "HSE06, without phonons or spin–orbit coupling, but for the values that name the coupling", "program": "dft", "known_error": "In our tests on 31 oxides and halides of Zn, Cd, Ga, In, Ge, Sn or Sb, HSE06's gap was nearly always narrower than the measured one, by 0.55 eV on average."}, "notes": ["The change that spin–orbit coupling makes to the gap is from HSE06 made self-consistent with it.", "If this is a halide perovskite, its gap with the coupling is far too narrow: in our tests by 0.5 eV with germanium, and in static cubic cells by 1.1 to 2.1 with tin and 1.5 with lead.", "Coordinates of k are in the reciprocal axes of the conventional cell."], "values": {"band_gap_eV": 1.24, "gap_type": "direct", "valence_top_at": "zone-boundary point k = (0.5, 0.5, 0)", "conduction_bottom_at": "zone-boundary point k = (0.5, 0.5, 0)", "least_direct_gap_eV": 1.24, "band_gap_with_spin_orbit_eV": 1.1, "least_direct_gap_with_spin_orbit_eV": 1.1}, "structure": {"cell": {"a": 5.771, "c": 17.996}, "sites": [["Rb", "2a", 0, 0, 0], ["K", "2a", 0, 0, 0.2752], ["Ge", "2a", 0, 0, 0.639], ["I", "2a", 0, 0, 0.4691], ["I", "2a", 0, 0, 0.8029], ["I", "4b", 0, 0.5, 0.1396]], "relaxed_in": "r²SCAN+rVV10", "starting_structure": "a calculated one from the Alexandria database"}, "ground_state": {"method": "r²SCAN+rVV10", "program": "dft", "energy_above_hull_meV_per_atom": 54, "band_gap_eV": 0.94, "band_gap_with_spin_orbit_eV": 0.82, "magnetic_order": "none"}, "run_times": {"this_property": ["HSE06 single point with band energies (7 atoms, 75 k-points, bands at 3 k-points): 37 s on 16 vCPUs (Intel Xeon).", "HSE06 single point (7 atoms, 16 k-points): 15 s on 16 vCPUs (Intel Xeon).", "HSE06+SOC single point (7 atoms, 16 k-points): 68 s on 16 vCPUs (Intel Xeon).", "Together these used 32 vCPU-minutes."]}}